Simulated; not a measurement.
{"series": "Ions by the loss of OH from TaClₙ(OH), in the gas", "what_changes": "the number of Cl ligands, n", "about": "These values are gathered from the members' own records, and the series may have further members that aren't given here. A pair of members is compared in the methods that have both. The methods disagree on it if two put it in opposite orders, each by more than any stated margin, and it's otherwise too close to tell if one is within that margin. Signs are counted likewise. A percentage is null where the mean size is within the margin. Agreement between methods doesn't show that they're right.", "quantities": [{"quantity": "the threshold at 0 K of dissociative attachment, with the electron on what is lost, in eV", "methods_and_checks": ["A threshold is the least energy that an electron has to bring for the parts at rest, with no barrier or resonance calculated, and a negative one means that the step gives out energy. Single points in PySCF, in a triple-zeta basis with diffuse functions (quadruple zeta for CCSD(T)), on ωB97X-D3(BJ) structures, with a shared spin–orbit shift and, unless the value is vertical, zero-point energy. A member may never have been made. Each ion has the lowest form that any start reached. Other isomers weren't searched for, and may lie lower. Thresholds of attachment aren't checked against measurements."], "members": [{"member": "e⁻ + Ta(OH) → Ta + OH⁻", "note": "The spin–orbit shift, which is only rough for a transition metal's ions, is 0.30 eV for this value. In the reference determinant of CCSD(T), Ta(OH) is a mixture of spins (⟨S²⟩ is 2.20, against 2.00 for a pure triplet), which makes CCSD(T) and B2GP-PLYP-D3(BJ) less sure. Its own record has more doubts.", "ωB97M-V": 2.97, "PBE0-D3(BJ)": 3.13, "r²SCAN-D4": 3.15, "B2GP-PLYP-D3(BJ)": 2.95, "CCSD(T)": 3.01}, {"member": "e⁻ + TaCl(OH) → TaCl + OH⁻", "note": "The methods disagree on the spin of TaCl(OH): the doublet is lower in ωB97M-V, by up to 0.12 eV. The relaxed TaCl(OH) is taken as the quartet in every method. The methods disagree on the spin of TaCl: the quintet is lower in PBE0-D3(BJ) and r²SCAN-D4, by up to 0.22 eV. The relaxed TaCl is taken as the triplet in every method. Its own record has more doubts.", "ωB97M-V": 3.71, "PBE0-D3(BJ)": 4.13, "r²SCAN-D4": 4.26, "B2GP-PLYP-D3(BJ)": 3.94, "CCSD(T)": 3.78}, {"member": "e⁻ + TaCl2(OH) → TaCl2 + OH⁻", "note": "The methods disagree on the spin of TaCl2: the doublet is lower in ωB97M-V, by up to 0.03 eV. The relaxed TaCl2 is taken as the quartet in every method. The triplet of TaCl2(OH) lies too close to its singlet to be sure of its spin. Its own record has more doubts.", "ωB97M-V": 3.86, "PBE0-D3(BJ)": 3.67, "r²SCAN-D4": 3.77, "B2GP-PLYP-D3(BJ)": 3.74, "CCSD(T)": 3.65}, {"member": "e⁻ + TaCl3(OH) → TaCl3 + OH⁻", "note": "The methods disagree on the spin of TaCl3: the triplet is lower in PBE0-D3(BJ), by up to 0.03 eV. The relaxed TaCl3 is taken as the singlet in every method. In ωB97M-V, TaCl3 is a mixture of spins (⟨S²⟩ is 0.43, against 0.00 for a pure singlet), and no energy is corrected for that.", "ωB97M-V": 3.1, "PBE0-D3(BJ)": 3.27, "r²SCAN-D4": 3.27, "B2GP-PLYP-D3(BJ)": 3.18, "CCSD(T)": 3.05}, {"member": "e⁻ + TaCl4(OH) → TaCl4 + OH⁻", "ωB97M-V": 2.57, "PBE0-D3(BJ)": 2.69, "r²SCAN-D4": 2.8, "B2GP-PLYP-D3(BJ)": 2.7, "CCSD(T)": 2.6}], "agreement": {"margin": 0.05, "all methods": {"on_each_member's_sign": {"agree": 5, "disagree": 0}, "on_each_pair's_order": {"agree": 8, "disagree": 1, "too_close_to_tell": 1}}, "PBE0-D3(BJ) against ωB97M-V": {"on_each_member's_sign": {"agree": 5, "disagree": 0}, "on_each_pair's_order": {"agree": 9, "disagree": 1}, "mean_difference": 0.136, "mean_absolute_difference_as_percent_of_the_mean_size": 6.5, "mean_absolute_difference_in_changes_between_members_as_percent_of_their_mean_size": 38.3}, "r²SCAN-D4 against ωB97M-V": {"on_each_member's_sign": {"agree": 5, "disagree": 0}, "on_each_pair's_order": {"agree": 9, "disagree": 1}, "mean_difference": 0.208, "mean_absolute_difference_as_percent_of_the_mean_size": 7.5, "mean_absolute_difference_in_changes_between_members_as_percent_of_their_mean_size": 40.4}, "B2GP-PLYP-D3(BJ) against ωB97M-V": {"on_each_member's_sign": {"agree": 5, "disagree": 0}, "on_each_pair's_order": {"agree": 9, "disagree": 1}, "mean_difference": 0.06, "mean_absolute_difference_as_percent_of_the_mean_size": 3.6, "mean_absolute_difference_in_changes_between_members_as_percent_of_their_mean_size": 25.6}, "CCSD(T) against ωB97M-V": {"on_each_member's_sign": {"agree": 5, "disagree": 0}, "on_each_pair's_order": {"agree": 8, "disagree": 1, "too_close_to_tell": 1}, "mean_difference": -0.024, "mean_absolute_difference_as_percent_of_the_mean_size": 2.5, "mean_absolute_difference_in_changes_between_members_as_percent_of_their_mean_size": 19.6}}}, {"quantity": "the threshold at 0 K of dissociative ionisation, in eV", "methods_and_checks": ["A threshold is the least energy that an electron has to bring for the parts at rest, with no barrier or resonance calculated, and a negative one means that the step gives out energy. Single points in PySCF, in a triple-zeta basis with diffuse functions (quadruple zeta for CCSD(T)), on ωB97X-D3(BJ) structures, with a shared spin–orbit shift and, unless the value is vertical, zero-point energy. A member may never have been made. Each ion has the lowest form that any start reached. Other isomers weren't searched for, and may lie lower. The check that follows covers only the members that are marked as within it. On 16 measured thresholds of dissociative ionisation (of halomethanes, three hydrides and three carbonyls), ωB97M-V is off by a mean of 0.25 eV (2.1%), which passes the limit of 3% that was set beforehand, as do its trends."], "members": [{"member": "e⁻ + Ta(OH) → Ta⁺ + OH + 2 e⁻", "note": "In the reference determinant of CCSD(T), Ta(OH) is a mixture of spins (⟨S²⟩ is 2.20, against 2.00 for a pure triplet), which makes CCSD(T) and B2GP-PLYP-D3(BJ) less sure. One determinant may give only part of the spin–orbit lowering of the free Ta⁺, so thresholds that produce it may be too high.", "ωB97M-V": 12.39, "PBE0-D3(BJ)": 12.1, "r²SCAN-D4": 12.01, "B2GP-PLYP-D3(BJ)": 12.3, "CCSD(T)": 12.43}, {"member": "e⁻ + TaCl(OH) → TaCl⁺ + OH + 2 e⁻", "note": "The methods disagree on the spin of TaCl(OH): the doublet is lower in ωB97M-V, by up to 0.12 eV. The relaxed TaCl(OH) is taken as the quartet in every method.", "ωB97M-V": 13.03, "PBE0-D3(BJ)": 12.98, "r²SCAN-D4": 13.04, "B2GP-PLYP-D3(BJ)": 13.1, "CCSD(T)": 13.11}, {"member": "e⁻ + TaCl2(OH) → TaCl2⁺ + OH + 2 e⁻", "note": "The triplet of TaCl2(OH) lies too close to its singlet to be sure of its spin. In ωB97M-V, TaCl2(OH) is a mixture of spins (⟨S²⟩ is 0.32, against 0.00 for a pure singlet), and no energy is corrected for that.", "ωB97M-V": 13.28, "PBE0-D3(BJ)": 13.01, "r²SCAN-D4": 13.08, "B2GP-PLYP-D3(BJ)": 13.18, "CCSD(T)": 13.26}, {"member": "e⁻ + TaCl3(OH) → TaCl3⁺ + OH + 2 e⁻", "ωB97M-V": 12.5, "PBE0-D3(BJ)": 12.36, "r²SCAN-D4": 12.37, "B2GP-PLYP-D3(BJ)": 12.42, "CCSD(T)": 12.42}, {"member": "e⁻ + TaCl4(OH) → TaCl4⁺ + OH + 2 e⁻", "ωB97M-V": 11.54, "PBE0-D3(BJ)": 11.4, "r²SCAN-D4": 11.43, "B2GP-PLYP-D3(BJ)": 11.46, "CCSD(T)": 11.52}], "agreement": {"margin": 0.05, "all methods": {"on_each_member's_sign": {"agree": 5, "disagree": 0}, "on_each_pair's_order": {"agree": 8, "disagree": 0, "too_close_to_tell": 2}}, "PBE0-D3(BJ) against ωB97M-V": {"on_each_member's_sign": {"agree": 5, "disagree": 0}, "on_each_pair's_order": {"agree": 9, "disagree": 0, "too_close_to_tell": 1}, "mean_difference": -0.178, "mean_absolute_difference_as_percent_of_the_mean_size": 1.4, "mean_absolute_difference_in_changes_between_members_as_percent_of_their_mean_size": 14.8}, "r²SCAN-D4 against ωB97M-V": {"on_each_member's_sign": {"agree": 5, "disagree": 0}, "on_each_pair's_order": {"agree": 9, "disagree": 0, "too_close_to_tell": 1}, "mean_difference": -0.162, "mean_absolute_difference_as_percent_of_the_mean_size": 1.3, "mean_absolute_difference_in_changes_between_members_as_percent_of_their_mean_size": 21.1}, "B2GP-PLYP-D3(BJ) against ωB97M-V": {"on_each_member's_sign": {"agree": 5, "disagree": 0}, "on_each_pair's_order": {"agree": 10, "disagree": 0}, "mean_difference": -0.056, "mean_absolute_difference_as_percent_of_the_mean_size": 0.7, "mean_absolute_difference_in_changes_between_members_as_percent_of_their_mean_size": 8.5}, "CCSD(T) against ωB97M-V": {"on_each_member's_sign": {"agree": 5, "disagree": 0}, "on_each_pair's_order": {"agree": 9, "disagree": 0, "too_close_to_tell": 1}, "mean_difference": 0.0, "mean_absolute_difference_as_percent_of_the_mean_size": 0.4, "mean_absolute_difference_in_changes_between_members_as_percent_of_their_mean_size": 9.2}}}, {"quantity": "the threshold at 0 K of dissociative attachment, with the electron on what remains, in eV", "methods_and_checks": ["A threshold is the least energy that an electron has to bring for the parts at rest, with no barrier or resonance calculated, and a negative one means that the step gives out energy. Single points in PySCF, in a triple-zeta basis with diffuse functions (quadruple zeta for CCSD(T)), on ωB97X-D3(BJ) structures, with a shared spin–orbit shift and, unless the value is vertical, zero-point energy. A member may never have been made. Each ion has the lowest form that any start reached. Other isomers weren't searched for, and may lie lower. Thresholds of attachment aren't checked against measurements."], "members": [{"member": "e⁻ + Ta(OH) → Ta⁻ + OH", "note": "In the reference determinant of CCSD(T), Ta(OH) is a mixture of spins (⟨S²⟩ is 2.20, against 2.00 for a pure triplet), which makes CCSD(T) and B2GP-PLYP-D3(BJ) less sure. One determinant may give only part of the spin–orbit lowering of the free Ta⁻, so thresholds that produce it may be too high.", "ωB97M-V": 4.9, "PBE0-D3(BJ)": 4.56, "r²SCAN-D4": 4.54, "B2GP-PLYP-D3(BJ)": 4.9, "CCSD(T)": 4.81}, {"member": "e⁻ + TaCl(OH) → TaCl⁻ + OH", "note": "The methods disagree on the spin of TaCl(OH): the doublet is lower in ωB97M-V, by up to 0.12 eV. The relaxed TaCl(OH) is taken as the quartet in every method. The spin–orbit shift, which is only rough for a transition metal's ions, is 0.35 eV for this value.", "ωB97M-V": 4.29, "PBE0-D3(BJ)": 4.48, "r²SCAN-D4": 4.61, "B2GP-PLYP-D3(BJ)": 4.52, "CCSD(T)": 4.41}, {"member": "e⁻ + TaCl2(OH) → TaCl2⁻ + OH", "note": "The methods disagree on the spin of TaCl2⁻: the singlet is lower in r²SCAN-D4, by up to 0.10 eV. The relaxed TaCl2⁻ is taken as the triplet in every method. The triplet of TaCl2(OH) lies too close to its singlet to be sure of its spin. Its own record has more doubts.", "ωB97M-V": 3.86, "PBE0-D3(BJ)": 3.9, "r²SCAN-D4": 4.18, "B2GP-PLYP-D3(BJ)": 3.91, "CCSD(T)": 3.82}, {"member": "e⁻ + TaCl3(OH) → TaCl3⁻ + OH", "note": "The doublet of TaCl3⁻ lies too close to its quartet to be sure of its spin.", "ωB97M-V": 3.54, "PBE0-D3(BJ)": 3.43, "r²SCAN-D4": 3.6, "B2GP-PLYP-D3(BJ)": 3.68, "CCSD(T)": 3.52}, {"member": "e⁻ + TaCl4(OH) → TaCl4⁻ + OH", "note": "The singlet of TaCl4⁻ lies too close to its triplet to be sure of its spin.", "ωB97M-V": 2.36, "PBE0-D3(BJ)": 2.48, "r²SCAN-D4": 2.71, "B2GP-PLYP-D3(BJ)": 2.69, "CCSD(T)": 2.56}], "agreement": {"margin": 0.05, "all methods": {"on_each_member's_sign": {"agree": 5, "disagree": 0}, "on_each_pair's_order": {"agree": 9, "disagree": 1}}, "PBE0-D3(BJ) against ωB97M-V": {"on_each_member's_sign": {"agree": 5, "disagree": 0}, "on_each_pair's_order": {"agree": 10, "disagree": 0}, "mean_difference": -0.02, "mean_absolute_difference_as_percent_of_the_mean_size": 4.2, "mean_absolute_difference_in_changes_between_members_as_percent_of_their_mean_size": 22.1}, "r²SCAN-D4 against ωB97M-V": {"on_each_member's_sign": {"agree": 5, "disagree": 0}, "on_each_pair's_order": {"agree": 9, "disagree": 1}, "mean_difference": 0.138, "mean_absolute_difference_as_percent_of_the_mean_size": 7.4, "mean_absolute_difference_in_changes_between_members_as_percent_of_their_mean_size": 28.8}, "B2GP-PLYP-D3(BJ) against ωB97M-V": {"on_each_member's_sign": {"agree": 5, "disagree": 0}, "on_each_pair's_order": {"agree": 10, "disagree": 0}, "mean_difference": 0.15, "mean_absolute_difference_as_percent_of_the_mean_size": 4.0, "mean_absolute_difference_in_changes_between_members_as_percent_of_their_mean_size": 14.4}, "CCSD(T) against ωB97M-V": {"on_each_member's_sign": {"agree": 5, "disagree": 0}, "on_each_pair's_order": {"agree": 10, "disagree": 0}, "mean_difference": 0.034, "mean_absolute_difference_as_percent_of_the_mean_size": 2.5, "mean_absolute_difference_in_changes_between_members_as_percent_of_their_mean_size": 12.7}}}]}